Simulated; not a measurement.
{"formula": "AgGaGeO4", "space_group": "I-4", "property": "large polarons", "method": {"name": "r²SCAN, by Fröhlich's model and Feynman's solution of it, from the band masses, the Born charges and the vibrations at Γ", "program": "dft", "known_error": "In our tests on six simple semiconductors and halides, the electrons' coupling lay within 20% of the value that follows from measurements in five (listed by Devreese, arXiv:cond-mat/0004497) and was half of it in CuCl (whose measured phonon we took from memory), and holes, edges of d or f bands and compounds of Pb, Bi or Po weren't tested."}, "notes": ["Masses are in electron masses, at the polar phonons' energy from each band edge, and α is the Fröhlich coupling. The model leaves out short-range forces, which can trap a carrier whatever its α.", "Here k is in the reciprocal vectors of the cell that is given.", "The remaining notes are on the crystal's structure and ground state.", "r²SCAN puts Cu's and Ag's filled d levels too high, so such a compound's gap is typically 0.8 to 1.5 eV too narrow, and can close."], "caution": "Some of these results are doubtful; see the notes after them.", "values": {"electron_frohlich_coupling": 1.66, "electron_polaron_binding_meV": 84, "electron_polaron_mass_m_e": 0.46, "hole_frohlich_coupling": 5.91, "hole_polaron_binding_meV": null, "hole_polaron_mass_m_e": null, "mean_longitudinal_polar_phonon_meV": 50}, "structure": {"cell": {"a": 5.148, "c": 7.786}, "sites": [["Ag", "2a", 0, 0, 0], ["Ga", "2b", 0, 0, 0.5], ["Ge", "2c", 0, 0.5, 0.25], ["O", "8g", 0.1525, 0.2603, 0.3738]], "relaxed_in": "r²SCAN", "starting_structure": "a calculated one from the Alexandria database"}, "ground_state": {"method": "r²SCAN", "program": "dft", "energy_above_hull_meV_per_atom": 67, "magnetic_order": "none"}, "notes_on_the_results": {"notes": ["ε∞ is 3.36 and ε₀ is 7.33, and 1/ε∞ − 1/ε₀, as a mean over directions, is 0.161. The longitudinal polar modes that screen most lie between 12 and 105 meV. One mean stands for them only roughly.", "Electrons, at Γ: the conductivity mass is 0.34, and α uses ⟨√m⟩² = 0.34. Summed over the polar modes, α is 1.66, and with a mean phonon of 50 meV the length √(ħ/2mω) is 15.1 Å. The polaron is bound by 84.2 meV, and its mass is 0.46.", "Holes, at a point near k = (0.1, 0.64, 0): the conductivity mass is 3.6, and α uses ⟨√m⟩² = 4.1. Summed over the polar modes, α is 5.91, and with a mean phonon of 49 meV the length √(ħ/2mω) is 4.3 Å. The polaron is bound by 325 meV, and its mass is 45. With the band's anisotropy, the coupling is taken to add to the polaron's mass as α = 6.84 would in a round band. By direction and band, the masses run from about 2.1 to 11 or more, so one mass stands for them only roughly. The polaron's binding and mass count as no value, since so strongly coupled a carrier may well trap itself and hop, which a large polaron's model doesn't describe."]}, "run_times": {"this_property": ["r²SCAN DFPT Γ-point phonons, permittivity and Born charges with their ground state (7 atoms, 144 k-points, further k-points of its own for the field's response): 17 s on 16 vCPUs (AMD EPYC).", "r²SCAN single point with band energies, 3 runs (7 atoms, 5×5×5 k-mesh): from 11 s (bands at 15 k-points) to 32 s (bands at 197 k-points) on 4 vCPUs (Intel Xeon), summing to 58 s.", "Together these used 8.4 vCPU-minutes."]}}